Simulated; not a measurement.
{"formula": "Hf3NbSe8", "space_group": "R-3m", "property": "band gap", "method": {"name": "HSE06, without phonons or spin–orbit coupling", "program": "dft", "known_error": "In our tests HSE06 left no gap in two magnets that are measured to have one of about 1 eV or more."}, "notes": ["The calculation keeps the crystal's symmetry, so it could miss a gap that needs orbitals or charges to order, or atoms to pair.", "Spin–orbit coupling, which is left out, can open a gap in a partly filled 4d or 5d shell.", "An atomic sphere holds only a third to three quarters of a 4d or 5d ion's spin."], "caution": "The crystal's structure or ground state is in some doubt; see the notes after the results.", "values": {"band_gap_eV": 0.0, "sizes_of_the_largest_moments_within_atomic_spheres_μB": {"Nb": 0.28}}, "structure": {"cell": {"a": 7.393, "c": 19.049}, "sites": [["Hf", "9d", 0.5, 0, 0.5], ["Nb", "3b", 0, 0, 0.5], ["Se", "6c", 0, 0, 0.2498], ["Se", "18h", 0.1644, 0.8356, 0.5827]], "relaxed_in": "r²SCAN+rVV10", "starting_structure": "a calculated one from the Alexandria database"}, "ground_state": {"method": "r²SCAN+rVV10", "program": "dft", "energy_above_hull_meV_per_atom": 51, "band_gap_eV": 0.0, "band_gap_with_spin_orbit_eV": 0.0, "magnetic_order": "antiferromagnetic"}, "notes_on_the_results": {"notes": ["The remaining notes are on the crystal's structure and ground state.", "The crystal's relaxation began in space group C2/m with 12 atoms in the primitive cell, and ended within 0.03 Å of the higher symmetry of space group R-3m.", "DFT often gives a metal weak moments that the real one lacks, so this one's may not be real."]}, "run_times": {"this_property": ["HSE06 single point with band energies (24 atoms, 16 k-points, bands at 3 k-points, spin-polarised): 1.7 min on 32 vCPUs (Intel Xeon).", "PBEsol+U single point, 6 runs (24 atoms, 4 k-points, spin-polarised): 12 to 25 s each on 4 vCPUs (Intel Xeon), summing to 2.0 min.", "PBEsol+U search for the lowest filling of the orbitals (24 atoms, 4 k-points, spin-polarised, light settings): 3.4 min on 4 vCPUs (Intel Xeon).", "HSE06 single point with band energies (24 atoms, 16 k-points, bands at 3 k-points, spin-polarised): 8.7 min on 32 vCPUs (Intel Xeon).", "Together these used 5.9 vCPU-hours."]}}